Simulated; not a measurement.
{"formula": "CaMg2As2", "space_group": "P-3m1", "property": "core-level shift in X-ray photoemission", "of": {"line": "Ca 2p", "reference": "calcium, in space group 225"}, "method": {"name": "r²SCAN without spin–orbit coupling, with a core electron taken out of one atom in a supercell of 45 atoms, and the valence electrons relaxed (ΔSCF). Our own script subtracts the reference crystal's result", "program": "VASP 6.6.1, with our DFT code and pydefect 0.10.1 for a charged supercell's images", "known_error": "In our tests on 31 lines of mostly covalent crystals with a gap and no oxygen or halogen, it missed the measured shifts by 0.3 eV on average, usually too high, and by about 0.9 in diamond, AlN and ZnS, while in ionic oxides most shifts were about 1 eV too high."}, "notes": ["The hole leaves the supercell charged. The screening part includes a correction of +0.26 eV for its periodic images, with the electrons' permittivity of 7.6 to 7.9 that our DFT code gives in r²SCAN.", "Counted from the valence band's top, as the known error's measurements of such crystals are too, a shift tells as much of that top as of the atom's charge. Counted from the Fermi level, as most spectra are, the line would lie higher by up to that top's real distance from the conduction band. The top is r²SCAN's, whose error differs between kinds of state, so a small shift between two crystals with unlike tops may be the functional's.", "A positive shift is a higher binding energy than the reference's. The initial-state part is from the level's depth in the ground state, and the screening part is positive where the hole is screened less well than in the reference. Satellites, vibrations and surfaces are left out.", "The level's depth is from the crystal's own cell, and the screening part from two runs of the supercell with the same settings, with the hole and without. There the hole's atom is a species of its own, and the others may have softer PAW files.", "The reference was calculated at its measured structure.", "The remaining notes are on the crystal's structure and ground state.", "The gap in r²SCAN is typically 20 to 30% too narrow, by our tests."], "structure": {"cell": {"a": 4.347, "c": 7.116}, "sites": [["Ca", "1a", 0, 0, 0], ["Mg", "2d", "1/3", "2/3", 0.3662], ["As", "2d", "1/3", "2/3", 0.7493]], "relaxed_in": "r²SCAN", "starting_structure": "a measured one from the Crystallography Open Database"}, "values": {"binding_energy_from_the_valence_band_top_eV": 345.93, "binding_energy_shift_eV": -0.27, "initial_state_part_eV": -1.5, "screening_part_eV": 1.23, "counted_from": "the valence band's top", "reference_counted_from": "the Fermi level"}, "ground_state": {"method": "r²SCAN", "program": "our DFT code", "energy_above_hull_meV_per_atom": 0, "magnetic_order": "none"}, "run_times": {"this_property": ["Our DFT code, r²SCAN DFPT permittivity and Born charges with their ground state (5 atoms, 196 k-points, 256-point k-mesh for the field's response in a reduced basis): 63 s on 4 vCPUs (AMD EPYC).", "pydefect, image-charge correction: 2 s on 4 vCPUs (AMD EPYC).", "Its runs, timed or not, include those on its reference."]}}